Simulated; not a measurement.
{"formula": "CaS", "space_group": "Fm-3m", "property": "the optical frequencies, with the atoms that move in each", "method": {"name": "lattice dynamics at Γ, starting from the crystal as relaxed in OFR2", "program": "VASP 6.6.1", "run_in": "OFR2", "as_run": ["VASP calculated the vibrations at Γ from displacements in OFR2, for the relaxed crystal."], "in_general": "The harmonic frequencies at the zone centre of the primitive cell are calculated in the ground state's own method and magnetic order, for a metal or an insulator. They leave out the longitudinal shift, anharmonicity and the rest of the zone, so they can't show that a crystal is stable. Against 15 or more crystals' measurements, r²SCAN's and HSE06's highest frequency was typically 2 or 3% off, more if soft. Our DFT code gives the force constants, or VASP the forces on displaced atoms, from which our own scripts take them. The scripts impose the crystal's symmetry and the acoustic sum rule, and find the modes."}, "notes": ["VASP calculated the vibrations at Γ from displacements in OFR2, for the relaxed crystal."], "structure": {"cell": {"a": 5.638}, "sites": [["Ca", "4a", 0, 0, 0], ["S", "4b", 0.5, 0.5, 0.5]], "relaxed_in": "OFR2", "starting_structure": "a measured one from the Crystallography Open Database"}, "values": {"lowest_optical_vibration_at_Γ_in_cm⁻¹": 235, "highest_vibration_at_Γ_without_the_longitudinal_shift_in_cm⁻¹": 235}, "notes_on_the_results": {"notes": ["Optical vibrations at Γ in cm⁻¹: 235 (×3). Its kinetic energy is 56% S and 44% Ca. In a polar crystal these are the transverse frequencies.", "Each element's frequency in cm⁻¹, if one of its atoms moved in every primitive cell, all in step, with the other atoms held, as a root mean square over sites and directions: Ca 157 and S 175. That leaves out the forces between an atom and its own copies, the nearest 4.0 Å away, so an atom that moved alone could be far faster. The root mean square of all the frequencies at Γ, with the three acoustic ones as zero, is 166 cm⁻¹."]}, "run_times": {"this_calculation": ["VASP, OFR2 forces in one displaced cell for Γ phonons, 2 runs (2 atoms, 6×6×6 k-mesh): 20 to 30 s each on 16 vCPUs."]}}